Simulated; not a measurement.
{"formula": "MnV4O12", "space_group": "C2", "property": "electric field gradients and quadrupole couplings", "method": {"name": "r²SCAN+U (U = 1.7 eV on Mn and 1 eV on V)", "program": "dft", "known_error": "In our tests on 74 crystals, none a known magnet or with a U, 83 quadrupole couplings lay typically 10% from the measured ones, but small ones can be far off, and in four salts with nearly degenerate d orbitals Fe's Mössbauer splittings were mostly 1.6 to 3 times too large."}, "notes": ["The gradients are for atoms at rest. Vzz is the tensor's principal value of largest size. A coupling is the size of eQVzz/h, for the isotope's tabulated quadrupole moment Q (Stone, IAEA, INDC(NDS)-0833, 2021). A site's number counts its element's sites in the structure's order.", "The gradients are those of the magnetic state, whose order, uneven filling of the orbitals or slight distortion can give a site a gradient or an asymmetry that the structure's symmetry forbids. Where it makes a site's atoms differ, the largest is given. An NQR line leaves out the hyperfine field of that order, which would split it.", "The remaining notes are on the crystal's structure and ground state.", "In our tests on oxides, the gap in r²SCAN with a U missed measured ones by 0.5 eV on average, and was about as often too wide as too narrow.", "r²SCAN+U can choose the wrong magnetic order, or give one to a crystal that really has none."], "caution": "Some of these results are doubtful; see the notes after them.", "structure": {"cell": {"a": 9.809, "b": 8.482, "c": 5.883, "beta": 109.69}, "sites": [["Mn", "2a", 0, 0.0056, 0], ["V", "4c", 0.1993, 0.6686, 0.983], ["V", "4c", 0.2201, 0.4902, 0.5095], ["O", "4c", 0.0997, 0.0054, 0.3308], ["O", "4c", 0.1208, 0.1702, 0.9538], ["O", "4c", 0.1307, 0.5763, 0.7022], ["O", "4c", 0.1318, 0.8544, 0.9602], ["O", "4c", 0.156, 0.5621, 0.2002], ["O", "4c", 0.1826, 0.3075, 0.4928]], "relaxed_in": "r²SCAN+U (U = 1.7 eV on Mn and 1 eV on V)", "starting_structure": "a calculated one from the Materials Project"}, "values": {"sites": {"Mn": {"Vzz_1e21_V_per_m2": -3.42, "asymmetry": 0.34, "isotope": "55Mn", "quadrupole_coupling_size_MHz": 27.3, "highest_NQR_line_MHz": 8.01}, "V1": {"Vzz_1e21_V_per_m2": 3.42, "asymmetry": 0.35, "Vzz_axis": "at 50° to its shortest bond (to O)", "isotope": "51V", "quadrupole_coupling_size_MHz": 4.3, "highest_NQR_line_MHz": 0.909}, "V2": {"Vzz_1e21_V_per_m2": 4.98, "asymmetry": 0.52, "Vzz_axis": "at 89° to its shortest bond (to O)", "isotope": "51V", "quadrupole_coupling_size_MHz": 6.27, "highest_NQR_line_MHz": 1.3}, "O1": {"Vzz_1e21_V_per_m2": 7.07, "asymmetry": 0.9, "isotope": "17O", "quadrupole_coupling_size_MHz": 4.38, "highest_NQR_line_MHz": 1.18}, "O2": {"Vzz_1e21_V_per_m2": 5.95, "asymmetry": 0.12, "isotope": "17O", "quadrupole_coupling_size_MHz": 3.68, "highest_NQR_line_MHz": 1.1}, "O3": {"Vzz_1e21_V_per_m2": 3.9, "asymmetry": 0.55, "isotope": "17O", "quadrupole_coupling_size_MHz": 2.42, "highest_NQR_line_MHz": 0.688}, "O4": {"Vzz_1e21_V_per_m2": 6.82, "asymmetry": 0.14, "isotope": "17O", "quadrupole_coupling_size_MHz": 4.22, "highest_NQR_line_MHz": 1.26}, "O5": {"Vzz_1e21_V_per_m2": 4.03, "asymmetry": 0.42, "isotope": "17O", "quadrupole_coupling_size_MHz": 2.5, "highest_NQR_line_MHz": 0.725}, "O6": {"Vzz_1e21_V_per_m2": -1.8, "asymmetry": 0.94, "isotope": "17O", "quadrupole_coupling_size_MHz": 1.11, "highest_NQR_line_MHz": 0.297}}}, "ground_state": {"method": "r²SCAN+U", "program": "dft", "energy_above_hull_meV_per_atom": 66, "magnetic_order": "antiferromagnetic"}, "notes_on_the_results": {"notes": ["By Löwdin's projections, V1's d orbitals hold 3.20 electrons, and dxy + dx²−y² − (dxz + dyz)/2 − dz² is +0.09, with z along the axis of Vzz; V2's d orbitals hold 3.22 electrons, and dxy + dx²−y² − (dxz + dyz)/2 − dz² is +0.22, with z along the axis of Vzz. These counts move charge from anions to cations, so they compare only between sites with like neighbours, and to about 0.03 electron. A positive imbalance makes Vzz more positive, but uneven p orbitals, which aren't counted, often outweigh it.", "Where the asymmetry is near 1, Vzz's sign and axis say little."]}, "run_times": {"this_property": ["r²SCAN+U single point with electric field gradients (34 atoms, 90 k-points, spin-polarised): 1.9 min on 16 vCPUs (AMD EPYC).", "r²SCAN+U single point (34 atoms, 90 k-points, spin-polarised): 2.4 min on 16 vCPUs (AMD EPYC).", "Together these used 68 vCPU-minutes."]}}